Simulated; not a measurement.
{"property": "hyperfine couplings of a paramagnetic defect, as ESR and ENDOR would see them", "host": "bixbyite In₂O₃", "formula": "In2O3", "defect": "Mo on a site of In next to Si on a site of In", "symbol": "Mo_In–Si_In", "charge": 2, "spin_S": "1", "lies_on": "site 2 of In's 2 kinds (6 O at a mean 2.19 Å in the crystal) and site 2 of In's 2 kinds (6 O at a mean 2.19 Å in the crystal)", "method": "Every coupling is calculated by DFT, and not measured, in the plane-wave PAW program VASP 6.6.1 (a patched build), with the tensors as in Szász, Hornos, Marsman and Gali (Phys. Rev. B 88, 075202). Each is under its method's name: the screened hybrid HSE06; DD-PBE0, an unscreened hybrid with a share of 1/ε∞ = 0.232 of exact exchange (with ε∞ from r²SCAN in our DFT code); the meta-GGA r²SCAN; or the GGA PBEsol. With less exact exchange a trapped carrier tends to spread further. The cell has 160 sites, on r²SCAN's lattice from our DFT code, with one mean-value k-point, a cutoff of 400 eV and the PAW files In_d, Mo_sv_GW, O and Si_GW. The starting structure and the spin came from an earlier search over sites, shapes and spins, in r²SCAN and HSE06 in our DFT code. HSE06 relaxed it at that spin, aiming at forces under 0.05 eV/Å. Each method was then made self-consistent at that one structure and spin, from HSE06's orbitals. To show the one k-point's error, which is probably smaller in the hybrids, PBEsol was also run on a 2×2×2 Monkhorst–Pack mesh. The contact term includes VASP's perturbative term for the core's polarisation at Mo and O, which VASP finds with a GGA's potential in every method. It leaves out the frozen core's polarisation at In and Si. No zero-field splitting is given, since this method can't give one for spins on heavier atoms or on separate anions. The calculation is scalar-relativistic, with no spin–orbit coupling, and so has no g shift and no orbital term. It has no vibrations either. Nuclear spins, moments and abundances are from EasySpin's table, after Stone (IAEA INDC(NDS)-0658 and 0650).", "lab_check": "For transition-metal guests' own nuclei, the method missed its check against 28 measured couplings: HSE06's median error in a coupling's size was 39%, with 8 within 30%. DD-PBE0's was 39%, r²SCAN's 51% and PBEsol's 48%. Even the 16 d³ and d⁵ ions of V to Fe, which have little orbital moment, were all too small in size in HSE06, by 30 to 57%. The 5 d⁷ and d⁸ ions of Co, Ni and Cu, whose orbital term is left out, were all too large, by 15 to 216%. For nuclei other than transition-metal guests' own, the method passed its check against 73 measured couplings of 45 centres: HSE06's median error in a coupling's size was 7%, with 65 within 30%. DD-PBE0's was 7%, r²SCAN's 10% and PBEsol's 19%. HSE06's median error in 16 measured quadrupole couplings' sizes was 8%, and 58 of 71 centres had the point group of their source's model. Signs weren't checked, and many of the measured values were read from abstracts or from others' tables. Another 8 measured centres have no finished calculation.", "known_error": "In tests in HSE06 on a few centres, the largest coupling of the atom with the most spin changed by up to 7% in a cell twice as large (5 centres, in SiC, AlN, Si₃N₄ and HfO₂), by up to 3% with a higher cutoff and finer grids (9 centres), and by under 1% when relaxed further (10). In the first two of those tests, weaker couplings changed by up to 11% and 6%. All of those were at the Γ point. For five more centres in smaller cells of InGaZnO₄, In₂O₃ and ZnO, three of them at a mean-value point, the higher cutoff and finer grids changed none by over 4%. In narrower gaps the spin reaches further, and the errors are larger: for Se⁺ in Si, in PBEsol, 512 sites on a mesh changed the nearest Si's coupling by about 20%, and a weaker one by over a factor of two. Each PAW file was tested on a few small radicals or free ions, against all-electron X2C in PySCF in the same functional, with the coupling's operator by our own code. Each isotope below has VASP's error in a for the worst test with s-like spin, and for the worst with pure p or d spin, whose a comes from polarisation alone, where there was such a test. Those errors are percentages of the all-electron HSE06 value, and a positive one lies on the side away from zero. With p or d spin, much of r²SCAN's and PBEsol's difference from HSE06 in a is this error in the core's treatment, so b and the atoms' spins compare the functionals more fairly. The field gradients weren't tested in that way. Quadrupole couplings of B, Zn, Ga, Ge and In may be somewhat off. Searching 61 defects again, with three times the random moves, found a lower state at 7 of their 183 stable charges (4%).", "definitions": "Couplings are for H = S·A·I, with the state's whole spin S, and include the sign of the isotope's magnetic moment. The isotropic part a is the contact term. The axial part b is half of the dipolar principal value of largest size, so an axial tensor has a + 2b along its axis and a − b across it. At g = 2, 28.0 MHz splits a line by 1 mT. Vzz is the electric field gradient's principal value of largest size, and η is |Vxx − Vyy|/|Vzz|. In the methods other than HSE06, b and Vzz are from the principal values whose axes lie nearest to HSE06's. An atom's spin is the net spin, in electrons, of all the space that is nearer to it than to any other atom, so a vacancy's is shared among its neighbours. The parts by angular momentum are those within its PAW sphere, which misses much of a diffuse orbital and can take in some of a neighbour's. Places are in Å from the defect's middle. They and the axes are in the Cartesian frame of the primitive cell below. A small v is a vacancy.", "notes": ["In PBEsol on the mesh a level is partly filled, or a filled one lies above an empty one, so there the state isn't a gapped ground state at this spin.", "Spin lies in the d shell of Mo. Except in high-spin d⁵ and octahedral d³, the missing orbital term can change its couplings by up to a factor of three, or even their sign."], "structure_in_HSE06": {"in_words": "One Mo lies on a 6-fold site of In, with 6 O at 1.92 to 2.27 Å. One Si lies 0.30 Å from a 6-fold site of In, with 4 O at 1.68 to 1.70 Å. Those two atoms are 3.38 Å apart.", "atoms_as_element_x_y_z_spin": ["Mo 1.11 -1.27 0.00 1.61", "Si -1.11 1.27 0.00 0.00", "O -1.99 2.21 -1.08 0.00", "O -0.08 2.33 0.80 0.00", "O -2.09 0.17 0.82 0.00", "O -0.21 0.26 -1.03 0.02", "O 0.60 -0.21 1.52 0.06", "O 2.55 -2.21 0.97 0.06", "O 2.51 -0.31 -1.12 0.07", "O 0.36 -2.42 -1.50 0.04", "O -0.13 -2.63 1.11 0.03", "O -2.73 2.68 1.62 0.00"]}, "spin_on_all_atoms_by_element": {"HSE06": {"In": 0.06, "Mo": 1.61, "O": 0.33, "Si": 0.0}, "DD-PBE0": {"In": 0.06, "Mo": 1.6, "O": 0.34, "Si": 0.0}, "r²SCAN": {"In": 0.08, "Mo": 1.55, "O": 0.37, "Si": 0.0}, "PBEsol": {"In": 0.24, "Mo": 1.17, "O": 0.58, "Si": 0.0}, "PBEsol on the mesh": {"In": 0.24, "Mo": 1.19, "O": 0.56, "Si": 0.0}}, "isotopes": {"⁹⁵Mo": {"I": "5/2", "γ/2π_MHz/T": -2.788, "Q_barn": -0.022, "natural_abundance_percent": 15.92, "tests_on_radicals": {"with pure d spin": {"all_electron_a_in_HSE06_MHz": 182, "VASP's_error_percent": {"HSE06": -7, "r²SCAN": -14, "PBEsol": -7}}}}, "²⁹Si": {"I": "1/2", "γ/2π_MHz/T": -8.465, "natural_abundance_percent": 4.6832, "tests_on_radicals": {"with s-like spin": {"all_electron_a_in_HSE06_MHz": -416, "VASP's_error_percent": {"HSE06": 1, "r²SCAN": -5, "PBEsol": 2}}, "with pure p spin": {"all_electron_a_in_HSE06_MHz": -145, "VASP's_error_percent": {"HSE06": 3, "r²SCAN": -15, "PBEsol": 8}}, "VASP's_error_in_b_in_HSE06_percent": -1}}, "¹¹⁵In": {"I": "9/2", "γ/2π_MHz/T": 9.386, "Q_barn": 0.77, "natural_abundance_percent": 95.71, "tests_on_radicals": {"with s-like spin": {"all_electron_a_in_HSE06_MHz": 3007, "VASP's_error_percent": {"HSE06": -3, "r²SCAN": 0, "PBEsol": 1}}, "with pure p spin": {"all_electron_a_in_HSE06_MHz": -489, "VASP's_error_percent": {"HSE06": -3, "r²SCAN": 2, "PBEsol": -2}}, "VASP's_error_in_b_in_HSE06_percent": 0}}, "¹⁷O": {"I": "5/2", "γ/2π_MHz/T": -5.774, "Q_barn": -0.0256, "natural_abundance_percent": 0.038, "tests_on_radicals": {"with s-like spin": {"all_electron_a_in_HSE06_MHz": -275, "VASP's_error_percent": {"HSE06": 3, "r²SCAN": 15, "PBEsol": 6}}, "with pure p spin": {"all_electron_a_in_HSE06_MHz": -58.8, "VASP's_error_percent": {"HSE06": 5, "r²SCAN": 69, "PBEsol": 19}}, "VASP's_error_in_b_in_HSE06_percent": 2}}}, "about_the_shells": "No symmetry was imposed on the runs. The approximate point group has those of the crystal's operations that keep the nearby atoms within 0.07 Å (0.2 Å in a flexible network, if its bonds match), and the main spins and their couplings within 15%, in HSE06 or on a mesh if one was run. Spins and tensors are averaged over it, since the supercell and its k-point often have less symmetry than the defect. Where they split like nuclei by more than that, the group found is too low. A shell is the nuclei of one element that lie about as far from the defect's middle and whose principal values match within about 5% of the largest, by symmetry or by chance. Its values are their mean, and its place, neighbours and axis are those of one of them. Only the defect's own atoms, those with the most spin and the most strongly coupled are given, and none that lies nearly as close to the defect's image in the next cell. The values are for one frozen structure, whose spin can be gathered on fewer atoms than ESR finds. A real centre that hops or tunnels between like distortions shows their average, and one on another of the host's sites may differ.", "approximate_point_group": "C1", "shells": [{"nucleus": "⁹⁵Mo", "count": 1, "role": "the defect's own and the one with the most spin in HSE06", "place_Å": "1.11 -1.27 0.00", "neighbours": "6 O at 1.92 to 2.27 Å", "spin_on_each_atom": {"HSE06": 1.611, "DD-PBE0": 1.605, "r²SCAN": 1.55, "PBEsol": 1.174, "PBEsol on the mesh": 1.192}, "spin_in_its_sphere_in_HSE06": {"s": 0.007, "p": -0.001, "d": 1.466, "f": 0.002}, "isotropic_a_MHz": {"HSE06": 81.8, "DD-PBE0": 83.4, "r²SCAN": 70.2}, "core's_part_of_a_in_HSE06_MHz": 17.8, "axial_b_MHz": {"HSE06": -11.5, "DD-PBE0": -11.5, "r²SCAN": -10.1, "PBEsol": -8.15, "PBEsol on the mesh": -8.34}, "principal_values_in_HSE06_MHz": [98.7, 88.0, 58.8], "axis_of_b_in_HSE06": "0.07 0.76 -0.64", "quadrupole_coupling_eQVzz/h_MHz": {"HSE06": 7.28, "DD-PBE0": 7.24, "r²SCAN": 6.6, "PBEsol": 4.39, "PBEsol on the mesh": 4.39}, "η_in_HSE06": 0.4}, {"nucleus": "²⁹Si", "count": 1, "role": "the defect's own", "place_Å": "-1.11 1.27 0.00", "from_the_nearest_atom_with_the_most_spin_Å": 3.38, "neighbours": "4 O at 1.68 to 1.70 Å", "spin_on_each_atom": {"HSE06": 0.002, "DD-PBE0": 0.002, "r²SCAN": 0.002, "PBEsol": 0.003, "PBEsol on the mesh": 0.003}, "spin_in_its_sphere_in_HSE06": {"s": 0.001, "p": 0.001}, "isotropic_a_MHz": {"HSE06": -2.33, "DD-PBE0": -2.35, "r²SCAN": -2.46, "PBEsol": -4.15, "PBEsol on the mesh": -4.86}, "axial_b_MHz": {"HSE06": -0.43, "DD-PBE0": -0.43, "r²SCAN": -0.4, "PBEsol": -0.27, "PBEsol on the mesh": -0.28}, "principal_values_in_HSE06_MHz": [-3.2, -1.97, -1.82], "axis_of_b_in_HSE06": "-0.67 0.74 0.07"}, {"nucleus": "¹¹⁵In", "count": 1, "place_Å": "-1.07 -1.20 2.47", "from_the_nearest_atom_with_the_most_spin_Å": 3.3, "neighbours": "6 O at 2.15 to 2.37 Å", "spin_on_each_atom": {"HSE06": 0.012, "DD-PBE0": 0.012, "r²SCAN": 0.017, "PBEsol": 0.022, "PBEsol on the mesh": 0.02}, "spin_in_its_sphere_in_HSE06": {"s": 0.011, "p": 0.003, "d": 0.001}, "isotropic_a_MHz": {"HSE06": 156, "DD-PBE0": 160, "r²SCAN": 243, "PBEsol": 316, "PBEsol on the mesh": 278}, "axial_b_MHz": {"HSE06": 1.73, "DD-PBE0": 1.74, "r²SCAN": 1.56, "PBEsol": 1.23, "PBEsol on the mesh": 1.35}, "principal_values_in_HSE06_MHz": [159, 154, 154], "axis_of_b_in_HSE06": "0.78 0.04 -0.63", "quadrupole_coupling_eQVzz/h_MHz": {"HSE06": 206, "DD-PBE0": 205, "r²SCAN": 192, "PBEsol": 190, "PBEsol on the mesh": 192}, "η_in_HSE06": 0.72}, {"nucleus": "¹¹⁵In", "count": 1, "place_Å": "1.40 -3.45 2.51", "from_the_nearest_atom_with_the_most_spin_Å": 3.34, "neighbours": "6 O at 2.13 to 2.29 Å", "spin_on_each_atom": {"HSE06": 0.01, "DD-PBE0": 0.01, "r²SCAN": 0.013, "PBEsol": 0.019, "PBEsol on the mesh": 0.018}, "spin_in_its_sphere_in_HSE06": {"s": 0.008, "p": 0.004}, "isotropic_a_MHz": {"HSE06": 115, "DD-PBE0": 118, "r²SCAN": 164, "PBEsol": 236, "PBEsol on the mesh": 213}, "axial_b_MHz": {"HSE06": 2.3, "DD-PBE0": 2.34, "r²SCAN": 2.3, "PBEsol": 2.76, "PBEsol on the mesh": 2.62}, "principal_values_in_HSE06_MHz": [120, 113, 113], "axis_of_b_in_HSE06": "0.00 -0.54 0.84", "quadrupole_coupling_eQVzz/h_MHz": {"HSE06": 115, "DD-PBE0": 114, "r²SCAN": 111, "PBEsol": 118, "PBEsol on the mesh": 118}, "η_in_HSE06": 0.87}, {"nucleus": "¹¹⁵In", "count": 1, "place_Å": "-1.15 -1.22 -2.55", "from_the_nearest_atom_with_the_most_spin_Å": 3.41, "neighbours": "6 O at 2.16 to 2.33 Å", "spin_on_each_atom": {"HSE06": 0.007, "DD-PBE0": 0.007, "r²SCAN": 0.01, "PBEsol": 0.013, "PBEsol on the mesh": 0.013}, "spin_in_its_sphere_in_HSE06": {"s": 0.006, "p": 0.002, "d": 0.001}, "isotropic_a_MHz": {"HSE06": 80.5, "DD-PBE0": 82.8, "r²SCAN": 127, "PBEsol": 170, "PBEsol on the mesh": 166}, "axial_b_MHz": {"HSE06": 1.32, "DD-PBE0": 1.34, "r²SCAN": 1.4, "PBEsol": 1.26, "PBEsol on the mesh": 1.11}, "principal_values_in_HSE06_MHz": [83.1, 79.4, 79.0], "axis_of_b_in_HSE06": "0.79 -0.26 0.55", "quadrupole_coupling_eQVzz/h_MHz": {"HSE06": 180, "DD-PBE0": 179, "r²SCAN": 169, "PBEsol": 169, "PBEsol on the mesh": 169}, "η_in_HSE06": 0.42}, {"nucleus": "¹¹⁵In", "count": 1, "place_Å": "1.42 0.96 -2.58", "from_the_nearest_atom_with_the_most_spin_Å": 3.42, "neighbours": "6 O at 2.11 to 2.35 Å", "spin_on_each_atom": {"HSE06": 0.007, "DD-PBE0": 0.007, "r²SCAN": 0.008, "PBEsol": 0.012, "PBEsol on the mesh": 0.013}, "spin_in_its_sphere_in_HSE06": {"s": 0.005, "p": 0.002}, "isotropic_a_MHz": {"HSE06": 76.2, "DD-PBE0": 78.1, "r²SCAN": 101, "PBEsol": 146, "PBEsol on the mesh": 158}, "axial_b_MHz": {"HSE06": 1.63, "DD-PBE0": 1.66, "r²SCAN": 1.67, "PBEsol": 2.11, "PBEsol on the mesh": 1.93}, "principal_values_in_HSE06_MHz": [79.5, 74.6, 74.5], "axis_of_b_in_HSE06": "0.15 -0.54 0.83", "quadrupole_coupling_eQVzz/h_MHz": {"HSE06": 219, "DD-PBE0": 218, "r²SCAN": 210, "PBEsol": 214, "PBEsol on the mesh": 214}, "η_in_HSE06": 0.48}, {"nucleus": "¹¹⁵In", "count": 1, "caution": "Some of these results are doubtful; see the notes after them.", "place_Å": "-1.14 -3.79 -0.36", "from_the_nearest_atom_with_the_most_spin_Å": 3.4, "neighbours": "6 O at 2.12 to 2.33 Å", "spin_on_each_atom": {"HSE06": 0.004, "DD-PBE0": 0.004, "r²SCAN": 0.004, "PBEsol": 0.002, "PBEsol on the mesh": 0.004}, "spin_in_its_sphere_in_HSE06": {"s": 0.004, "p": 0.001}, "isotropic_a_MHz": {"HSE06": 55.5, "DD-PBE0": 56.0, "r²SCAN": 48.8, "PBEsol": 11.9, "PBEsol on the mesh": 46.3}, "axial_b_MHz": {"HSE06": 1.02, "DD-PBE0": 1.02, "r²SCAN": 0.91, "PBEsol": 0.57, "PBEsol on the mesh": 0.56}, "principal_values_in_HSE06_MHz": [57.5, 54.6, 54.4], "axis_of_b_in_HSE06": "0.72 0.69 -0.08", "quadrupole_coupling_eQVzz/h_MHz": {"HSE06": -114, "DD-PBE0": -114, "r²SCAN": -108, "PBEsol": -106, "PBEsol on the mesh": -105}, "η_in_HSE06": 0.51, "notes_on_the_results": {"caution": ["Between the one k-point and the mesh, PBEsol differs by over a third in this shell's largest hyperfine coupling, so every method is rough there."]}}, {"nucleus": "¹⁷O", "count": 1, "place_Å": "0.60 -0.21 1.52", "from_the_nearest_atom_with_the_most_spin_Å": 1.92, "neighbours": "1 Mo at 1.92 Å and 2 In at 2.14 to 2.17 Å", "spin_on_each_atom": {"HSE06": 0.064, "DD-PBE0": 0.064, "r²SCAN": 0.059, "PBEsol": 0.033, "PBEsol on the mesh": 0.039}, "spin_in_its_sphere_in_HSE06": {"p": 0.021}, "isotropic_a_MHz": {"HSE06": 0.04, "DD-PBE0": -0.01, "r²SCAN": -3.56, "PBEsol": -4.14, "PBEsol on the mesh": -3.4}, "core's_part_of_a_in_HSE06_MHz": 2.18, "axial_b_MHz": {"HSE06": -5.01, "DD-PBE0": -4.99, "r²SCAN": -4.49, "PBEsol": -1.9, "PBEsol on the mesh": -2.39}, "principal_values_in_HSE06_MHz": [-9.98, 6.9, 3.19], "axis_of_b_in_HSE06": "-0.19 0.84 -0.51", "quadrupole_coupling_eQVzz/h_MHz": {"HSE06": 4.85, "DD-PBE0": 4.82, "r²SCAN": 4.59, "PBEsol": 3.45, "PBEsol on the mesh": 3.55}, "η_in_HSE06": 0.48}], "agreement_between_methods": {"about": "Each is against HSE06. The overlap is 1 − Σ|s − s′|/Σ(|s| + |s′|) over all atoms, and is 1 where their spins are the same. The counts and the mean are over the shells above that have a principal value of 5 MHz or more in HSE06, and the mean is of the changes' sizes, in the principal value whose axis lies nearest to that of HSE06's largest. DD-PBE0 has nearly HSE06's share of exact exchange in this host, so their agreement is little test.", "DD-PBE0": {"overlap_of_the_atoms'_spins": 1.0, "shells_with_the_same_sign_of_a": "6 of 7", "same_strongest_shell": true, "mean_change_in_the_largest_principal_value_percent": 2}, "r²SCAN": {"overlap_of_the_atoms'_spins": 0.97, "shells_with_the_same_sign_of_a": "6 of 7", "same_strongest_shell": true, "mean_change_in_the_largest_principal_value_percent": 33}, "PBEsol": {"overlap_of_the_atoms'_spins": 0.76, "shells_with_the_same_sign_of_a": "6 of 7", "same_strongest_shell": true, "mean_change_in_the_largest_principal_value_percent": 77}}, "host_crystal": {"space_group": "Ia-3", "primitive_cell_Å": ["5.0785 5.0785 5.0785", "5.0785 -5.0785 -5.0785", "-5.0785 5.0785 -5.0785"], "supercell_matrix": [[-1, 1, 0], [-1, -1, -2], [-1, -2, -1]], "nearest_image_Å": 14.4}, "run_times": ["a rough start in PBEsol or PBEsol+U, an HSE06 relaxation, and the couplings in HSE06 and then in the three other methods, and in PBEsol on a mesh, in VASP (160 atoms): 29,384 s on 32 vCPUs (Intel Xeon)."]}